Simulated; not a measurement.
{"formula": "ScGaMoO6", "space_group": "P4_2nm", "property": "piezoelectric response", "method": {"name": "r²SCAN, from the Berry phases and stresses of strained cells, the Born charges and the vibrations at Γ, at 0 K", "program": "dft", "known_error": "In our tests of r²SCAN on three crystals like wurtzite, d₃₃ was 2 to 20% from the measured one, and a soft crystal's coefficients, or those whose electrons' and atoms' parts largely cancel, can be much further off."}, "notes": ["The coefficients are the independent ones of one domain, in Voigt's notation, with x along a and y in the plane of a and b. e is for a held strain, and d for a free crystal. Both change sign in the inverted crystal.", "The remaining notes are on the crystal's structure and ground state.", "The gap in r²SCAN is typically 20 to 30% too narrow, by our tests."], "caution": "Some of these results are doubtful; see the notes after them.", "values": {"largest_longitudinal_e_C_per_m2": 1.43, "largest_longitudinal_d_pC_per_N": 7.3, "largest_shear_d_pC_per_N": 16.8, "size_of_hydrostatic_d_pC_per_N": 4.3, "largest_longitudinal_g_mV_m_per_N": 19.2, "largest_thickness_coupling_k2_percent": 1.9, "largest_shear_thickness_coupling_k2_percent": 4.7, "largest_clamped_film_e31f_C_per_m2": 1.57, "largest_harvesting_figure_GPa": 6.1, "e_C_per_m2": {"e15": 1.25, "e31": 0.95, "e33": 0.49}, "d_pC_per_N": {"d15": 16.8, "d31": 2.3, "d33": -0.3}, "elastic_constants_GPa": {"C11": 258, "C12": 176, "C13": 138, "C33": 434, "C44": 74.1, "C66": 182}}, "structure": {"cell": {"a": 4.673, "c": 9.076}, "sites": [["Sc", "2a", 0, 0, 0], ["Ga", "2a", 0, 0, 0.3288], ["Mo", "2a", 0, 0, 0.6659], ["O", "4c", 0.1852, 0.1852, 0.4994], ["O", "4c", 0.1992, 0.1992, 0.8124], ["O", "4c", 0.2069, 0.2069, 0.1706]], "relaxed_in": "r²SCAN", "starting_structure": "a calculated one from the Alexandria database"}, "ground_state": {"method": "r²SCAN", "program": "dft", "energy_above_hull_meV_per_atom": 87, "magnetic_order": "none"}, "notes_on_the_results": {"notes": ["The longitudinal e is largest in size along any direction 51° from c, at +1.43 C/m². Of that, +0.03 comes from the electrons with the atoms held, and +1.40 from the atoms' shifts, to which the vibration at 179 cm⁻¹ (74% O and 19% Sc, by kinetic energy) gives +0.83.", "A plate's most nearly longitudinal thickness vibration has a coupling k² of up to 1.9%, with the plate's normal along (x, y, z) = (0.82, 0.00, 0.57). Along it, the static permittivity with the cell held is 41.9, and the stiffness against stretching is 289 GPa. A shear thickness vibration's k² is up to 4.7%, with the normal along any direction normal to c. Its motion is along (x, y, z) = (0.00, 0.00, 1.00) if the normal lies along x, with an e of 1.25 C/m² in size and a stiffness at zero field of 74.1 GPa. The static permittivity along that normal is 47.8.", "In a film that its substrate holds in the plane, the transverse coefficient e₃₁,f, which is the charge on its faces for a stretch in the plane, is up to 1.57 C/m² in size, with the film's normal along (x, y, z) = (0.90, 0.00, 0.43). With that normal, e₃₁,f is −1.57 C/m² for a stretch along (x, y, z) = (−0.43, 0.00, 0.90), against −0.21 for one across that. Of the −1.57, −0.03 comes from the electrons with the atoms held, and −1.54 from the atoms' shifts, to which the vibration at 179 cm⁻¹ (74% O and 19% Sc, by kinetic energy) gives −1.44. The harvesting figure e₃₁,f²/ε is up to 6.1 GPa, with the normal along (x, y, z) = (0.89, 0.00, 0.45), where e₃₁,f is 1.56 C/m² in size and the film's relative permittivity is 45.0.", "In size, the largest longitudinal d is 7.3 pC/N, along any direction 55° from c. The largest voltage coefficient g of a plate with electrodes on its faces, which is d over the free crystal's permittivity, both along its normal, is 19.2 mV m/N, along any direction 51° from c. The largest shear coefficient of any cut is 16.8 pC/N in size, with the field along any direction normal to c, and the shear in a plane that contains the field. The hydrostatic coefficient, which is the polarisation that an equal pressure on all sides gives, is 4.3 pC/N in size. For a field along the polar axis, in whichever sense gives the larger result, the least of the three principal strain coefficients is −0.3 pC/N. That is no further from zero than its error of 0.8 pC/N, so its sign isn't settled."]}, "run_times": {"this_property": ["r²SCAN DFPT Γ-point phonons, permittivity and Born charges with their ground state (18 atoms, 64 k-points, further k-points of its own for the field's response): 83 s on 16 vCPUs (Intel Xeon).", "r²SCAN single point with Berry-phase polarisation, 3 runs (18 atoms, 196 k-points): 13 to 17 s each on 4 vCPUs (AMD EPYC), summing to 47 s.", "r²SCAN single point with Berry-phase polarisation, 2 runs (18 atoms, 196 k-points): 16 to 20 s each on 16 vCPUs (Intel Xeon).", "Together these used 35 vCPU-minutes."]}}